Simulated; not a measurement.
{"formula": "CsTl2Zn2Cl7", "space_group": "R32", "property": "refractive index and optical absorption", "method": {"name": "r²SCAN+rVV10 by independent particles, moved to HSE06's gap, without excitons, local fields, phonons or spin–orbit coupling", "program": "dft", "known_error": "In our tests on 54 crystals with direct gaps over 1.2 eV, it missed the refractive index measured below the gap by 3% on average, while Abbe numbers were about a quarter too high, and absorption near the edge was often only half the measured."}, "notes": ["If p, d or f levels of Tl form a band edge, spin–orbit coupling mixes them, which can shrink the spread between polarisations.", "The onsets share the error of HSE06's gap. In our tests on ten halides of Tl or Pb, HSE06 without spin–orbit coupling missed the measured gap by 0.3 eV on average, either way.", "In our tests on five halides of Tl or Pb, HSE06's gap with the coupling was 0.4 to 1.0 eV narrower than the measured one.", "Coordinates of k are in the reciprocal axes of the conventional cell.", "The remaining notes are on the crystal's structure and ground state.", "Without spin–orbit coupling, the gap in r²SCAN+rVV10 of a halide of Tl or Pb is typically about 10% too narrow.", "With spin–orbit coupling a gap in r²SCAN+rVV10 is usually too narrow, so it needn't be nearer the real one than the gap without."], "caution": "Some of these results are doubtful; see the notes after them.", "values": {"refractive_index_at_long_wavelengths": 1.74, "electronic_permittivity": 3.04, "refractive_index_at_589_nm": 1.78, "refractive_index_at_589_nm_by_polarisation": {"across c": 1.78, "along c": 1.79}, "birefringence_at_long_wavelengths": 0.012, "birefringence_at_589_nm": 0.011, "abbe_number": 27, "onset_of_direct_absorption_at_1_per_μm_eV": 4.93, "onset_above_band_gap_eV": 0.19, "onset_of_direct_absorption_at_10_per_μm_eV": 4.97, "direct_absorption_at_589_nm_per_μm": 0, "efficiency_of_an_ideal_solar_cell_0.5_μm_thick_by_direct_absorption_percent": 0.0}, "structure": {"cell": {"a": 6.581, "c": 32.316}, "sites": [["Cs", "3a", 0, 0, 0], ["Tl", "6c", 0, 0, 0.1907], ["Zn", "6c", 0, 0, 0.4269], ["Cl", "3b", 0, 0, 0.5], ["Cl", "18f", -0.005, 0.3436, 0.079]], "relaxed_in": "r²SCAN+rVV10", "starting_structure": "a calculated one from the Alexandria database"}, "ground_state": {"method": "r²SCAN+rVV10", "program": "dft", "energy_above_hull_meV_per_atom": 83, "magnetic_order": "none"}, "notes_on_the_results": {"notes": ["Every transition is moved up by 0.62 eV, which makes the least direct gap 4.93 eV, as in HSE06. The band gap in HSE06 is 4.74 eV, and without phonons nothing is absorbed between the two.", "The transition across r²SCAN+rVV10's least direct gap, at a point near k = (0.33, 0.34, 0.2), is allowed: its Kane energy 2|p|²/m is 1.96 eV, as a mean over polarisations (2.9 across c and 0.01 along c). That is summed over the 2 transitions within about 0.03 eV of the lowest.", "Some polarisation reaches 1 per μm at 4.93 eV, and at 5.09 eV all of them do, a spread of 0.16 eV. By axis, it is first reached at 4.93 eV across c and 5.09 eV along c.", "Up to 12 eV, the mean ε₂, smoothed by 0.1 eV, has 5 peaks, of which the lowest in energy and the most prominent are 2.3 at 5.4 eV, 3.8 at 6.5 eV, 3.1 at 8.7 eV and 3.4 at 9.6 eV.", "Spin–orbit coupling, which is left out, narrows the least direct gap by 0.27 eV, and may move the onsets by as much."]}, "run_times": {"this_property": ["HSE06 single point with band energies (12 atoms, 16 k-points, bands at 4 k-points): 30 s on 16 vCPUs (AMD EPYC).", "r²SCAN+rVV10 single point with independent-particle optics (12 atoms, 49 k-points, 124 bands, k·p interpolation between the k-points): 84 s on 4 vCPUs (Intel Xeon).", "r²SCAN+rVV10 single point with independent-particle optics (12 atoms, 49 k-points, 1 k-point for the optics, 33 empty bands): 64 s on 4 vCPUs (Intel Xeon).", "Together these used 18 vCPU-minutes."]}}